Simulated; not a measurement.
{"formula": "Sr2Mn2CuAs2O2", "space_group": "I-4m2", "property": "magnetocrystalline anisotropy and orbital moments", "method": {"name": "r²SCAN with spin–orbit coupling, in the projected form, by second variation, summed by tetrahedra", "program": "dft", "known_error": "On 20 ferromagnetic metals in our tests, given their measured structures and orders, it had the measured easy direction for 16 and the anisotropy constant within a factor of two for 10, but another order can reverse its sign. r²SCAN has no unique form for spins that can tilt. On 60 random magnets with small cells, in the DFT code but with smearing, older PAW data and coarser k-meshes, the spin–orbit part in its multicollinear form, which we trust less, differed from the projected form's by a median of 21%, and had the other sign for 6. In the projected form, second variation came within 10% of self-consistent runs for 56 of the 58 of those that had both."}, "notes": ["These values belong to the calculated collinear order, which may well not be the real one, and another order would have others.", "The anisotropy is for 0 K, and includes the dipolar energy. We haven't tested the orbital moments against measurements.", "The remaining notes are on the crystal's structure and ground state.", "r²SCAN can give a metal moments that are too large, or that the real one lacks, and can choose the wrong order."], "caution": "Some of these results are doubtful; see the notes after them.", "values": {"anisotropy_constant_MJ_per_m3": -0.18, "anisotropy_energy_meV_per_magnetic_atom": -0.084, "easy_plane_at_right_angles_to": "c", "direction_is_clear_of_the_k_point_error": true, "orbital_moments_μB": {"spins along c": {"Mn1": -0.01, "Mn2": 0.017, "As": 0.005}, "spins along a": {"Mn1": 0.002, "Mn2": 0.015, "As": 0.004}}}, "structure": {"cell": {"a": 4.059, "c": 18.593}, "sites": [["Sr", "4e", 0, 0, 0.4099], ["Mn", "2a", 0, 0, 0], ["Mn", "2c", 0, 0.5, 0.25], ["Cu", "2d", 0, 0.5, 0.75], ["As", "4e", 0, 0, 0.1706], ["O", "4f", 0, 0.5, 0.5004]], "relaxed_in": "r²SCAN", "starting_structure": "a calculated one from the Materials Project"}, "ground_state": {"method": "r²SCAN", "program": "dft", "energy_above_hull_meV_per_atom": 0, "magnetic_order": "ferrimagnetic"}, "notes_on_the_results": {"notes": ["In the calculated order, spins are parallel out to 4.06 Å, and opposed in all of the Mn1–Mn2 pairs at 5.07 Å and in none of the Mn1–Mn1 pairs at 5.74 Å. An element's sites are numbered as they come in the structure. The real crystal's pattern can be another.", "Spin–orbit coupling is added to the collinear state by second variation. In r²SCAN the spin moments within atomic spheres are Mn1 3.69, Mn2 −3.90, As 0.06, O 0.05 μB.", "The spins lie in the plane at right angles to c. Along c they cost 0.084 meV per magnetic atom more, so K = −0.177 MJ/m³, to within about 0.025 from the k-points and how they are summed.", "In meV per magnetic atom, the energy along a less that along c is made of +0.022 from spin–orbit coupling in second variation with smearing, −0.002 from removing the smearing and −0.105 from the dipolar fields between the atoms (without a sample's shape). Half the change in each element's spin–orbit energy is Sr −0.008, Mn +0.074, Cu −0.031, As −0.014, O +0.002. That splits what two elements cause together equally between them, and would add up to the first part if second order were exact.", "Orbital moments are means over a site's atoms, projected on orthogonalised (Löwdin) atomic orbitals, in second variation, and positive where parallel to the atom's spin.", "The elements' parts nearly cancel, so second variation may be far off a self-consistent result.", "The dipolar part is summed over the spin density of the run without spin–orbit coupling. It leaves out each atom's field on itself, taking an atom to be all the points that lie nearest to it. With touching spheres as the atoms, it would be −0.089 meV per magnetic atom, in place of −0.105.", "In its projected form, r²SCAN sees the spin density only along the direction that is being tested, so a tilt of the spins away from that direction has no exchange field.", "The finest k-mesh has 1,944 points. The directions' energies are summed on it by tetrahedra, which have no smearing but converge more slowly with the k-mesh. The density, the spin and orbital moments and the elements' shares have a Gaussian smearing of 0.1 eV. The PAW data and the cutoff, of 594 eV, are the defaults of the DFT code."]}, "run_times": {"this_property": ["r²SCAN single point (9 atoms, 243 k-points, spin-polarised): 83 s on 4 vCPUs (Intel Xeon).", "NumPy and SciPy, dipolar sum over the spin density: 15 s on 4 vCPUs (Intel Xeon).", "r²SCAN single point with force-theorem magnetic anisotropy, continued from the converged state (9 atoms, 243 k-points, 1,944-point k-mesh for the non-self-consistent bands, spin-polarised): 9.6 min on 4 vCPUs (Intel Xeon).", "Together these used 45 vCPU-minutes."]}}